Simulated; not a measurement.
{"property": "migration barrier of a dopant or an impurity", "host": "MgO", "host_structure": "rock-salt", "guest": "Cu", "defect": "interstitial Cu", "charge": 1, "unpaired_electrons": 0, "choice_of_charge": "A rough first look in r²SCAN tried the charges +2, +1 and 0. This one was taken as the lowest of those over part of the gap. It needn't be the stable one at a given Fermi level.", "definition": "The highest point of the lowest path that was found on which the guest can travel without end in at least one direction, counted from the defect's lowest form (a form is a relaxed local minimum), at a fixed charge and spin. As for diffusion in equilibrium, the path needn't pass through that form, though a guest that starts there has to get out of it first. The guest may take a host atom's site while that atom stays beside it (within 3.3 Å for the lowest form, unless the path has a lower one, and about 4.7 Å on the way, or 0.3 Å more in the larger cell). It leaves out the energy to form the defect, and any trapping at others.", "method": "Plane-wave PAW DFT in our DFT code, on the host's r²SCAN lattice, with the supercell fixed and all atoms free. Forms were relaxed from many starts and joined by climbing-image elastic bands, in r²SCAN at 420 eV, in 128 sites with one mean-value k-point. The search then went on from its low forms and hops in 250 sites with the Γ point. In all it took 40 relaxations and 13 bands in r²SCAN. r²SCAN's barrier is from single points on the deciding structures, at 520 eV with one mean-value k-point. HSE06's adds to each of those the change from r²SCAN to HSE06 in the 128-site cell, where both relaxed the forms and the bands. HSE06 had no search of its own. The barrier has no spin polarisation. Single points at 420 eV, with the searches' k-points, then tested the lowest form and the highest saddle against r²SCAN's triplet and, if that lay under 2.5 eV above, against a start with opposite spins. Warnings about magnetism can come from those. A charged cell has a uniform background, and no correction, which would nearly cancel in a barrier. There is no zero-point, thermal, spin–orbit or added dispersion term.", "known_errors": "Against measured barriers of interstitials, r²SCAN missed 13 in covalent semiconductors, mostly silicon, by 0.11 eV on average (at worst 0.75 too low); 5 of H, Li and He in TiO₂, SnO₂ and In₂O₃ by 0.42 eV on average (at worst 1.15 too low); and 10 loosely measured ones, most in nitrides, by 0.43 eV on average (at worst 1.15 too low). HSE06 did about as well. None was of a halogen or in HfO₂, ZrO₂ or Al₂O₃, and a measured barrier can include trapping or be along a harder direction. The search can miss a lower form or path. A second one, with other random starts and twice the effort, moved 3 of 97 barriers by over 0.1 eV. VASP, on the same structures, came within 0.02 eV of 18 r²SCAN barriers of closed-shell defects in hosts with a gap, on average, and 0.11 at worst.", "migration_barrier_eV": {"r2SCAN": 0.19, "HSE06": 0.28}, "r2SCAN_barrier_is_for_travel": "in all three dimensions", "directions": {"about": "These are r²SCAN's as relaxed, and those by extent count from form A. Directions and planes are in the conventional cell, and stand for their equivalents, which together may span more dimensions than one path does. All but the lowest had a lighter search, and so are upper bounds.", "r2SCAN_barriers_by_extent_of_travel_eV": {"in all three dimensions": 0.19}}, "path": {"about": "Structures and energies here are r²SCAN's as relaxed, before the final single points, and energies count from form A. A letter stands for all of a form's copies by symmetry, and a hop may be taken either way. Up to five of the lowest forms are listed, with those on the path. Other atoms than those named may lie well off their sites.", "forms": {"A": {"r2SCAN_energy_eV": 0.0, "is": "Cu between the sites. Nearest to the guest are 4 O at 1.95 Å and 4 Mg at 2.19 Å."}}, "hops": [{"hop": 1, "between": ["A", "A"], "largest_moves": "Cu by 2.1 Å", "r2SCAN_energies_along_it_eV": [0.0, 0.03, 0.19, 0.06, 0.02, 0.0], "is_the_highest": true}], "a_sequence_of_hops_that_repeats": [1], "at_the_highest_saddle": "Nearest to the guest are 2 O at 1.77 Å and 2 Mg at 2.09 Å."}, "r2SCAN_as_relaxed_by_sites_in_the_supercell_eV": {"128": 0.22, "250": 0.19, "128, for the larger cell's form and saddle": 0.22}, "structures": {"about": "The cells are the host's r²SCAN ones. The atoms are those within 4.5 Å of the guest, in Å from it, as r²SCAN relaxed them. The saddle needn't lie beside the lowest form.", "space_group": "Fm-3m (225)", "conventional_cell_ang": [[4.204, 0.0, 0.0], [0.0, 4.204, 0.0], [0.0, 0.0, 4.204]], "supercell_ang": [[0.0, 10.511, 10.511], [10.511, 0.0, 10.511], [10.511, 10.511, 0.0]], "lowest_form": ["Cu 0.00 0.00 0.00", "O -1.12 -1.13 -1.13", "O 1.12 -1.13 1.13", "O -1.12 1.13 1.13", "O 1.12 1.13 -1.13", "Mg -1.26 1.27 -1.26", "Mg 1.26 -1.27 -1.26", "Mg -1.26 -1.27 1.26", "Mg 1.26 1.27 1.26", "Mg -3.18 -1.06 -1.06", "Mg -3.18 1.06 1.06", "Mg 3.18 -1.06 1.06", "Mg -1.06 -1.06 -3.18", "Mg 3.18 1.06 -1.06", "Mg 1.06 1.06 -3.18", "Mg 1.06 -1.06 3.18", "Mg -1.06 1.06 3.18", "Mg 1.06 -3.18 1.06", "Mg -1.06 -3.18 -1.06", "Mg -1.06 3.18 1.06", "Mg 1.06 3.18 -1.06", "O -3.20 1.07 -1.07", "O 3.20 -1.07 -1.07", "O -3.20 -1.07 1.07", "O -1.07 1.07 -3.20", "O 1.07 -1.07 -3.20", "O 3.20 1.07 1.07", "O -1.07 -1.07 3.20", "O 1.07 1.07 3.20", "O 1.07 -3.20 -1.07", "O -1.07 -3.20 1.07", "O -1.07 3.20 -1.07", "O 1.07 3.20 1.07"], "highest_saddle": ["Cu 0.00 0.00 0.00", "O 0.00 1.25 -1.25", "O 0.00 -1.25 1.25", "Mg 0.00 -1.48 -1.48", "Mg 0.00 1.48 1.48", "O -2.04 1.09 1.09", "O -2.04 -1.09 -1.09", "O 2.04 1.09 1.09", "O 2.04 -1.09 -1.09", "Mg -2.10 1.09 -1.09", "Mg -2.10 -1.09 1.09", "Mg 2.10 1.09 -1.09", "Mg 2.10 -1.09 1.09", "Mg 0.00 3.24 -1.08", "Mg 0.00 1.08 -3.24", "Mg 0.00 -1.08 3.24", "Mg 0.00 -3.24 1.08", "O 0.00 -1.09 -3.30", "O 0.00 3.30 1.09", "O 0.00 1.09 3.30", "O 0.00 -3.30 -1.09", "O -2.10 3.18 -1.05", "O -2.10 1.05 -3.18", "O -2.10 -3.18 1.05", "O -2.10 -1.05 3.18", "O 2.10 1.05 -3.18", "O 2.10 3.18 -1.05", "O 2.10 -3.18 1.05", "O 2.10 -1.05 3.18", "Mg -2.13 -1.05 -3.22", "Mg -2.13 3.22 1.05", "Mg -2.13 1.05 3.22", "Mg -2.13 -3.22 -1.05", "Mg 2.13 3.22 1.05", "Mg 2.13 -1.05 -3.22", "Mg 2.13 1.05 3.22", "Mg 2.13 -3.22 -1.05", "O -4.17 1.05 -1.05", "O -4.17 -1.05 1.05", "O 4.17 1.05 -1.05", "O 4.17 -1.05 1.05", "Mg -4.19 1.06 1.06", "Mg -4.19 -1.06 -1.06", "Mg 4.19 1.06 1.06", "Mg 4.19 -1.06 -1.06"]}, "warnings_in_any_run_including_those_set_aside": {"cutoff_below_recommended": "The cutoff of 420 eV is below the recommended 500 eV."}, "run_times": ["a first look at one charge, with several r²SCAN relaxations side by side, in our DFT code (129 atoms): 441 s on 16 vCPUs (AMD EPYC).", "a stretch of the search, which is many r²SCAN relaxations and elastic bands, in our DFT code, 2 runs (129 to 251 atoms): 763 to 1,590 s each on 16 vCPUs (AMD EPYC).", "r²SCAN single point, in our DFT code, 2 runs (129 atoms): 27 to 58 s each on 16 vCPUs (AMD EPYC).", "r²SCAN single point, at the higher cutoff and on the finer mesh, in our DFT code, 2 runs (251 atoms): 55 to 60 s each on 16 vCPUs (AMD EPYC).", "relaxations in r²SCAN and then in HSE06, in our DFT code (129 atoms): 109 s on 16 vCPUs (AMD EPYC).", "elastic bands in r²SCAN and then in HSE06, with their ends' relaxations, in our DFT code (129 atoms): 477 s on 16 vCPUs (AMD EPYC).", "HSE06 single point, in our DFT code (129 atoms): 67 s on 16 vCPUs (AMD EPYC).", "r²SCAN single points that test a closed shell against spin-polarised states, in our DFT code, 3 runs (129 to 251 atoms): 97 to 176 s each on 16 vCPUs (AMD EPYC)."]}